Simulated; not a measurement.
{"title": "SiCl₂(g) → SiCl₂*, at a bare Si atom on otherwise H-covered 4H-SiC(11-20)", "sort": "addition to dangling bonds", "process": "epitaxy on 4H-SiC from the vapour, or its doping, pretreatment or contamination", "equation": "SiCl₂(g) → SiCl₂*", "surface": "H-covered 4H-SiC(11-20): the unreconstructed a-plane. Each dangling bond bears H, except at the reacting site. The site is two bonded surface atoms (Si and C), of which the first bears nothing and the second H. The step takes place at the first of those two atoms. What it costs to uncover a site isn't counted. In the equation, * marks a group on the surface.", "molecules": ["dichlorosilylene"], "series": [{"series": "addition to dangling bonds, as the face changes (reaction: SiCl₂(g) → SiCl₂*; crystal: 4H-SiC; cover of the other sites: H; other atom's group: H)", "what_changes": "the face", "here": "(11-20), at a bare Si atom"}, {"series": "addition to dangling bonds, as the reaction changes (crystal: 4H-SiC; face: (11-20); cover of the other sites: H; other atom's group: H; at a bare Si atom)", "what_changes": "the reaction", "here": "SiCl₂(g) → SiCl₂*"}], "method": {"slab": "The slab has 5 atomic layers, and was built at the bulk's r²SCAN+rVV10 lattice constants. Its lowest layer is held, as is the underside's ending of H. The top's reconstruction and cover were chosen, and weren't tested against others. For this record DFT relaxed all but the 32 held atoms of the slab's 111 (Si₄₀C₄₀H₃₁), in a periodic cell of 10.65 by 10.07 Å at 90° (1.07 nm²) that is 25 Å high.", "dft": "Plane-wave PAW DFT in our DFT code, with a cutoff of 510 eV (around which the plane waves fade out), a 2×2 mesh of k-points shifted from Γ by 0.5 and 0.5 of a step, Gaussian smearing of 0.02 eV and a dipole correction. Each gas is one molecule in a box, at the same cutoff. Structures were converged on r²SCAN+rVV10's own forces, to 0.03 eV/Å unless a doubt says otherwise, by our optimiser, in which a learned potential only chooses the next point. Each energy is then a single point with a search for lower electronic states, magnetic ones included. The values in HSE06-D3(BJ), rev-vdW-DF2, RPBE and ωB97M-V are such single points on r²SCAN+rVV10's structures, and not those methods' own minima or saddles. RPBE has no dispersion term, so can put a state that dispersion binds, as it does a large adsorbed molecule, far too high. The values on a finer k-mesh are single points on the same structures. VASP 6.6.1 repeated r²SCAN+rVV10's single points, with its own PAW datasets and a cutoff of 600 eV.", "search": "Paths were searched with the potential PET-MAD (PET-MAD-S 1.6, learned from r²SCAN without spin), with D3(BJ) added. From 1 choice of reacting atoms it relaxed 80 poses with the bonds half made, tried to climb from 16 of them to saddles, and drove the bonds from 10 other starts, and found 10 paths, repeats included. One of the lowest paths was then tried in DFT. A lower path, or another reaction altogether, may exist. Any barrier between the gas and the path's start wasn't searched for in DFT.", "clusters": "A value “on a cluster” is the slab's in ωB97M-V, plus the named method's less ωB97M-V's on C3H9Cl2Si2, which is cut from each structure around the reacting atoms, with H on its 7 cut bonds. A gas is its own cluster. Those runs are our DFT code's, all-electron and scalar-relativistic, with the functionals in x2c-TZVPPall with added diffuse functions, and with no counterpoise correction. CCSD(T) is on restricted Hartree–Fock orbitals, with a frozen core and frozen natural orbitals, in x2c-TZVPPall, and MP2 adds the step to x2c-QZVPPall with diffuse functions, without extrapolating. Whatever the cluster leaves out, such as most of a molecule's binding by dispersion, stays the hybrid's. As a test of the cut, the change from r²SCAN+rVV10 to ωB97M-V in the reaction energy differs by 0.08 eV between cluster and slab, or 4% of that value.", "zero_point_terms": "They are harmonic, from the vibrations of 10 atoms at and around the reacting bonds, with all the others held. Each is for r²SCAN+rVV10's own states, and needn't suit a method whose value is between others."}, "known_errors": ["This sort of step missed our check against measurements. Against the measured activation energy of acetylene's sticking on Si(001), with zero-point terms added and the lowest of our mechanisms, r²SCAN+rVV10 was 0.50 eV too low (311% of its size). On the same structures the error was 0.48 eV (302%) in HSE06-D3(BJ), 0.41 eV (255%) in rev-vdW-DF2, 0.01 eV (6%) in RPBE. An apparent activation energy of sticking is only a rough measure of the saddle's energy from the gas.", "In 94 random steps of this kind, a second search with two to four times the tries found a path more than 0.1 eV lower, or one with no barrier, in 6, where barriers averaged 1.0 eV. Six slower ones hadn't ended, and neither search can find a mechanism that wasn't among its routes.", "On our structures, mostly of non-metals, VASP's single points repeated 133 of r²SCAN+rVV10's barriers to 0.008 eV on average (1% of their mean size), and 159 reaction energies to 0.012 eV (1%). A finer k-mesh moved such values by under 0.01 eV on average (under 1%), and by 0.17 eV at most.", "Energies are electronic ones, extrapolated to no smearing, with no zero-point, thermal or entropy terms and no spin–orbit coupling. They hold for this slab and coverage, and the slab's size wasn't varied for this case."], "reacting_bonds": {"site_and_mechanism": "one Si atom bonds to the bare site", "bonds_to_form": ["Si112–Si9"]}, "outcome": "No barrier was found along this path. DFT followed it downhill to the reacted state. It starts 0.42 eV below the reactants apart, with the gas's nearest atom 3.5 Å from one of the surface's.", "values": [{"quantity": "barrier from the path's start to its end", "definition": "No saddle was found, in r²SCAN+rVV10. The other methods didn't test that.", "eV": {"r²SCAN+rVV10": 0.0}}, {"quantity": "reaction energy", "definition": "The energy of the path's end less that of the reactants apart. It's negative where the step releases energy. The product is the minimum in which this path ends, and may not be the lowest.", "eV": {"r²SCAN+rVV10": -1.88, "CCSD(T) on a cluster": -1.76, "HSE06-D3(BJ)": -2.15, "rev-vdW-DF2": -1.64, "RPBE": -0.94, "ωB97M-V": -1.71, "r²SCAN+rVV10 on a finer k-mesh": -1.88, "r²SCAN+rVV10 in VASP": -1.9}, "agreement": "The slab's 4 methods with dispersion agree on the sign, and span 0.51 eV, or 27% of r²SCAN+rVV10's value. RPBE, without dispersion, has the same sign as r²SCAN+rVV10.", "zero_point_term_to_add_eV": {"r²SCAN+rVV10": 0.05}}], "states": {"about": "All of these are r²SCAN+rVV10's, unless a key names another method. An atom's number is its place in the cell, and a bonded neighbour is any atom within about 1.3 times the sum of the covalent radii, which at a saddle can be a mere contact. Energies count from the surface before the step, with any arriving gas far away. Stiff vibrations are the harmonic ones above 1300 cm⁻¹, of the atoms around the reacting bonds alone. Atoms' moments are Hirshfeld's. A slab's gap and edges are those of the whole thin slab at its k-points, surface states and underside included, so they aren't the material's own. Those points omit Γ, so they can overstate even the slab's gap, and serve only to compare states. Where a molecule has no bound empty level, its LUMO is a state of its box. The dipole is the whole cell's, and is positive where its positive end is on top.", "in_order": [{"state": "the surface before the step", "is": "a minimum", "stiff_vibrations_per_cm": [3029, 3034], "bonded_neighbours_Å": {"Si9": "C8 1.87, C11 1.88, C23 1.88"}, "bader_charges_e": {"Si9": 2.15}, "moments_muB": {"cell": 1.0, "Si9": 0.6}, "gap_eV": {"r²SCAN+rVV10": 1.9, "HSE06-D3(BJ)": 2.34}, "band_edges_from_the_vacuum_eV": {"r²SCAN+rVV10": {"highest_filled": -4.56, "lowest_empty": -2.66}, "HSE06-D3(BJ)": {"highest_filled": -4.84, "lowest_empty": -2.5}}, "dipole_e_Å": -0.01}, {"state": "the arriving gas", "is": "a molecule of SiCl₂", "bonded_neighbours_Å": {"Si112": "Cl113 2.08, Cl114 2.08"}, "bader_charges_e": {"Si112": 1.51}, "homo_lumo_gap_eV": {"r²SCAN+rVV10": 3.3, "HSE06-D3(BJ)": 4.12}}, {"state": "the path's start", "is": "no minimum, but the point from which DFT's free relaxation began, as the potential's search placed it", "energy_eV": -0.42, "lengths_Å": {"Si112–Si9": 3.8}}, {"state": "the path's end", "is": "a minimum", "energy_eV": -1.88, "lengths_Å": {"Si112–Si9": 2.42}, "stiff_vibrations_per_cm": [3030, 3033], "bonded_neighbours_Å": {"Si9": "C8 1.87, C11 1.87, C23 1.89, Si112 2.42", "Si112": "Cl114 2.08, Cl113 2.08, Si9 2.42"}, "bader_charges_e": {"Si9": 2.37, "Si112": 1.26, "sum over the atoms from the gas": -0.27}, "moments_muB": {"cell": 1.0, "Si112": 0.56}, "gap_eV": {"r²SCAN+rVV10": 1.72, "HSE06-D3(BJ)": 2.16}, "dipole_e_Å": -0.32}]}, "structures": {"about": "Positions in Å of the reacting groups and the atoms that hold them, with the vacuum along +z. The slab is periodic in its plane, so two bonded atoms may be printed a cell apart. The minima and saddles are r²SCAN+rVV10's.", "the path's start": "C8 6.20 4.39 13.33; Si9 4.46 5.07 13.35; C11 4.46 6.94 13.33; C23 3.55 4.41 11.84; Si112 4.23 5.11 17.14; Cl113 6.16 5.66 17.74; Cl114 3.15 6.78 17.82", "the path's end": "C8 6.21 4.39 13.30; Si9 4.47 5.06 13.36; C11 4.46 6.93 13.33; C23 3.55 4.40 11.85; Si112 3.90 4.32 15.59; Cl113 5.61 4.73 16.68; Cl114 2.39 5.35 16.57"}, "run_times": ["relaxations with the learned potential PET-MAD and D3(BJ) (111 atoms): 22 s on 8 vCPUs (Intel Xeon).", "search for the step's paths with the learned potential PET-MAD and D3(BJ) (114 atoms): 945 s on 16 vCPUs (AMD EPYC).", "r²SCAN+rVV10 relaxation in our DFT code, with the learned potential PET-MAD choosing the steps (111 atoms): 110 s on 16 vCPUs (AMD EPYC).", "r²SCAN+rVV10 single point in our DFT code, with a search for lower electronic states, 5 runs (111 to 114 atoms): 77 to 216 s each on 16 vCPUs (AMD EPYC).", "r²SCAN+rVV10 relaxation of a molecule in our DFT code, with the learned potential PET-MAD choosing the steps (3 atoms): 15 s on 8 vCPUs (AMD EPYC).", "r²SCAN+rVV10 single point of a molecule in our DFT code, with a search for lower electronic states, 2 runs (3 atoms): 24 to 34 s each on 8 vCPUs (AMD EPYC).", "r²SCAN+rVV10 search for saddles and their ends in our DFT code, with the learned potential PET-MAD choosing the steps (114 atoms): 250 s on 16 vCPUs (AMD EPYC).", "rev-vdW-DF2 single point of a molecule in our DFT code, with a search for lower electronic states (3 atoms): 11 s on 8 vCPUs (AMD EPYC).", "RPBE single point of a molecule in our DFT code, with a search for lower electronic states (3 atoms): 6 s on 8 vCPUs (AMD EPYC).", "HSE06-D3(BJ) single point of a molecule in our DFT code, with a search for lower electronic states (3 atoms): 16 s on 8 vCPUs (AMD EPYC).", "ωB97M-V single point of a molecule in our DFT code, with a search for lower electronic states (3 atoms): 31 s on 8 vCPUs (AMD EPYC).", "rev-vdW-DF2 single point in our DFT code, with a search for lower electronic states, 2 runs (111 to 114 atoms): 49 to 77 s each on 16 vCPUs (AMD EPYC).", "RPBE single point in our DFT code, with a search for lower electronic states, 2 runs (111 to 114 atoms): 37 to 61 s each on 16 vCPUs (AMD EPYC).", "HSE06-D3(BJ) single point in our DFT code, with a search for lower electronic states (111 atoms): 16 s on one H200.", "ωB97M-V single point in our DFT code, with a search for lower electronic states (111 atoms): 46 s on one H200.", "HSE06-D3(BJ) single point in our DFT code, with a search for lower electronic states (114 atoms): 865 s on 16 vCPUs (Intel Xeon).", "ωB97M-V single point in our DFT code, with a search for lower electronic states (114 atoms): 1,334 s on 16 vCPUs (Intel Xeon).", "r²SCAN+rVV10 force constants by finite differences in our DFT code, 2 runs (111 to 114 atoms): 462 to 3,263 s each on 16 vCPUs (AMD EPYC, Intel Xeon).", "r²SCAN+rVV10 force constants by finite differences in our DFT code (3 atoms): 42 s on 8 vCPUs (AMD EPYC).", "single points of a molecule or a capped cluster in HSE06-D3(BJ), ωB97M-V, r²SCAN+rVV10, in a triple-zeta basis, in our DFT code, 3 runs (3 to 16 atoms): 6 to 33 s each on 8 vCPUs (AMD EPYC, Intel Xeon).", "CCSD(T) of a molecule or a capped cluster in a triple-zeta basis, with MP2 in a quadruple-zeta one, in our DFT code, 2 runs (3 to 13 atoms): 19 to 87 s each on 8 vCPUs (AMD EPYC, Intel Xeon).", "CCSD(T) of a molecule or a capped cluster in a triple-zeta basis, with MP2 in a quadruple-zeta one, in our DFT code (16 atoms): 114 s on 16 vCPUs (AMD EPYC)."]}